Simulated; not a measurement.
{"formula": "RuSi", "space_group": "Pm-3m", "property": "vacancy", "of": {"defect": "Ru vacancy", "charge": 0}, "method": {"name": "r²SCAN supercell, relaxed in a fixed cell", "program": "dft", "known_error": "In 25 pure metals the vacancy's energy was 0.3 eV from the measured one on average and up to 1.1 eV off; no alloy or metallic compound was checked, and of magnetic compounds only two oxides, whose O vacancies were 0.3 and 0.9 eV too high."}, "notes": ["It is in a supercell of 64 atoms that repeats every 10.1 Å.", "In the compound the chemical potential of Ru is at most its element's, and wherever it is lower, the vacancy costs less by as much.", "The remaining notes are on the crystal's structure and ground state.", "A real form can lie above another if it is made at high pressure or temperature. DFT can also misrank two forms, as r²SCAN puts rutile above anatase, and hcp Co above bcc."], "values": {"formation_energy_with_its_atom_put_in_its_element_eV": 2.09, "the_same_with_no_atom_moved_eV": 2.49, "element_as": "hcp Ru (space group P6_3/mmc)", "change_of_net_moment_muB": 0.0}, "structure": {"cell": {"a": 2.913}, "sites": [["Ru", "1a", 0, 0, 0], ["Si", "1b", 0.5, 0.5, 0.5]], "relaxed_in": "r²SCAN", "starting_structure": "a calculated one from the Materials Project"}, "ground_state": {"method": "r²SCAN", "program": "dft", "energy_above_hull_meV_per_atom": 10, "magnetic_order": "none"}, "notes_on_the_results": {"notes": ["Relaxing moves the nearest atoms: 8 Si by 0.12 Å inwards on average; 6 Ru by 0.01 Å inwards on average.", "The final run's finer k-points lowered the vacancy's energy by 0.12 eV, which is included. A learned potential (PET-OMat) gave DFT its first guess, and found no other low minimum by pushing the atoms around this vacancy.", "The remaining notes are on the crystal's structure and ground state.", "The crystal lies 10 meV per atom above another structure of this formula, one from the Materials Project in space group P2_13."]}, "run_times": {"this_property": ["The learned potential PET-OMat, relaxations of a supercell with a vacancy (63 atoms, 1 defect position): 19 s on 16 vCPUs (Intel Xeon).", "r²SCAN relaxation in a fixed cell, 2 runs (3×3×3 k-mesh): 18 s (63 atoms, 5 steps) and 20 s (64 atoms, 4 steps) on 16 vCPUs (AMD EPYC).", "r²SCAN single point, 3 runs (63 atoms): from 21 s (3×3×3 k-mesh, spin-polarised) to 28 s (6×6×6 k-mesh) on 16 vCPUs (AMD EPYC), summing to 71 s.", "r²SCAN single point, 3 runs: from 4 s (2 atoms, 864 k-points) to 25 s (63 atoms, 3×3×3 k-mesh) on 4 vCPUs (AMD EPYC), summing to 34 s.", "Together these used 36 vCPU-minutes.", "Its runs, timed or not, include those on the perfect crystal, but not any shared ones behind its element's energy."]}}